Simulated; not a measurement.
{"material": "amorphous La₀.₆B₀.₄O₁.₅ on GaN", "family": "amorphous insulators on GaN and silicon carbide", "design": {"channel": "GaN", "host": "La", "guest": "B", "share": 0.4, "nitrogen": 0}, "what": "one periodic stack of amorphous La₀.₆B₀.₄O₁.₅ and GaN(0001), with two interfaces", "formula": "Ga120La25B17H18N120O72", "method": "Quenched from the melt with the learned potential PET-MAD, and partly relaxed in r²SCAN with the channel's inner planes held. The barriers use this stack's line-up, HSE06 edges for the channel, and dielectric-dependent PBE0 edges for the vibrating glass. The channel is two mirrored halves, whose backs are capped with hydrogen and face each other across a gap.", "check_against_measurements": {"summary": "Barriers for holes were compared with 18 photoemission values from three groups, mostly of simple oxides on GaN. A change of insulator within one group's values was 0.63 eV off, against 1.03 eV for predicting no change, but among the metal oxides alone it was hardly better than predicting no change. Barriers for electrons failed the same check (1.6 eV off, no better than no change), and oxynitrides, the interface's own dipole and the other properties are unchecked.", "properties": {"barrier for holes": {"bar": "missed, with an error in a change of 0.63 eV, where 0.5 was allowed and predicting no change gives 1.03", "least_change_taken_as_resolved": "0.65 eV"}}, "failed": {"barrier for electrons": "an error in a change of 1.63 eV, against a bar of 0.50 and 1.60 for predicting no change"}}, "known_limit": "Against 12 measured cases on GaN and SiC, ten of this method's conduction edges were within about 0.8 eV, as often high as low. MgO's was about 3 eV too low, and that of an oxide of Al and Ti 1.5 eV too high. So a change in the barrier for electrons between insulators was no better than predicting none.", "caveats": ["By our own rule, a cell is partly crystallised if its cations' strongest Bragg peak is over half a perfect crystal's. Glassy ones have 0.15 to 0.4 of it, and some lie between.", "The hybrid's gaps of these glasses can miss those of real films by about 2 eV either way. Silica's is 9.9 eV against a measured 8.9 (Afanas'ev and Stesmans, 2000), and MgO's barriers on GaN are 2.3 eV for holes and 0.1 for electrons, against a measured 1.2 and 2.8 (Supardan and colleagues, 2019)."], "against_photoemission": "This very pair wasn't compared. In the check's La₂O₃ on GaN, the barrier for holes is 0.97 eV below one group's measured value. This design may miss by another amount.", "quench_ps": 14.1, "partly_crystallised": false, "strongest_bragg_peak_of_the_cations": 0.144, "barriers_ev": {"electrons": 2.067, "holes": 1.184}, "r2scan_gap_at_one_k_point_ev": 2.367, "largest_force_left_ev_angstrom": 0.266, "structure_from_learned_potential": {"lattice_angstrom": [[9.567, 5.524, 0.0], [-9.567, 5.524, 0.0], [0.0, 0.0, 46.028]], "sites_fractional": [["Ga", 0.997, 0.4902, 0.6106], ["Ga", 0.1634, 0.8279, 0.6103], ["Ga", 0.9986, 0.9958, 0.6062], ["Ga", 0.1714, 0.3336, 0.6101], ["Ga", 0.333, 0.6656, 0.6019], ["Ga", 0.3241, 0.1571, 0.6093], ["Ga", 0.5012, 0.4976, 0.6088], ["Ga", 0.6671, 0.8306, 0.6114], ["Ga", 0.5001, 0.9999, 0.6126], ["Ga", 0.6649, 0.3345, 0.61], ["Ga", 0.8263, 0.6608, 0.6085], ["Ga", 0.8375, 0.1632, 0.6117], ["N", 0.1627, 0.6602, 0.5956], ["N", 0.3318, 0.9945, 0.5965], ["N", 0.1653, 0.1658, 0.5946], ["N", 0.3367, 0.5002, 0.595], ["N", 0.5006, 0.8346, 0.5966], ["N", 0.4934, 0.325, 0.5959], ["N", 0.6637, 0.6653, 0.5948], ["N", 0.831, 0.9965, 0.5954], ["N", 0.6683, 0.1665, 0.598], ["N", 0.8337, 0.4967, 0.5956], ["N", 0.9967, 0.8258, 0.5954], ["N", 0.0025, 0.3288, 0.5959], ["Ga", 0.1641, 0.6656, 0.5525], ["Ga", 0.3337, 0.9994, 0.5537], ["Ga", 0.167, 0.1671, 0.5526], ["Ga", 0.3337, 0.4982, 0.5521], ["Ga", 0.5026, 0.836, 0.553], ["Ga", 0.4992, 0.3317, 0.5533], ["Ga", 0.6665, 0.6672, 0.5529], ["Ga", 0.8327, 0.0001, 0.5532], ["Ga", 0.6674, 0.167, 0.5544], ["Ga", 0.8334, 0.4993, 0.5532], ["Ga", 0.9994, 0.8318, 0.5529], ["Ga", 1.0, 0.3323, 0.5536], ["N", 0.0, 0.5, 0.5392], ["N", 0.1667, 0.8333, 0.5392], ["N", 0.0, 0.0, 0.5392], ["N", 0.1667, 0.3333, 0.5392], ["N", 0.3333, 0.6667, 0.5392], ["N", 0.3333, 0.1667, 0.5392], ["N", 0.5, 0.5, 0.5392], ["N", 0.6667, 0.8333, 0.5392], ["N", 0.5, 0.0, 0.5392], ["N", 0.6667, 0.3333, 0.5392], ["N", 0.8333, 0.6667, 0.5392], ["N", 0.8333, 0.1667, 0.5392], ["Ga", 0.0, 0.5, 0.4967], ["Ga", 0.1667, 0.8333, 0.4967], ["Ga", 0.0, 0.0, 0.4967], ["Ga", 0.1667, 0.3333, 0.4967], ["Ga", 0.3333, 0.6667, 0.4967], ["Ga", 0.3333, 0.1667, 0.4967], ["Ga", 0.5, 0.5, 0.4967], ["Ga", 0.6667, 0.8333, 0.4967], ["Ga", 0.5, 0.0, 0.4967], ["Ga", 0.6667, 0.3333, 0.4967], ["Ga", 0.8333, 0.6667, 0.4967], ["Ga", 0.8333, 0.1667, 0.4967], ["N", 0.1667, 0.6667, 0.4828], ["N", 0.3333, 1.0, 0.4828], ["N", 0.1667, 0.1667, 0.4828], ["N", 0.3333, 0.5, 0.4828], ["N", 0.5, 0.8333, 0.4828], ["N", 0.5, 0.3333, 0.4828], ["N", 0.6667, 0.6667, 0.4828], ["N", 0.8333, 1.0, 0.4828], ["N", 0.6667, 0.1667, 0.4828], ["N", 0.8333, 0.5, 0.4828], ["N", 0.0, 0.8333, 0.4828], ["N", 1.0, 0.3333, 0.4828], ["Ga", 0.1667, 0.6667, 0.4403], ["Ga", 0.3333, 1.0, 0.4403], ["Ga", 0.1667, 0.1667, 0.4403], ["Ga", 0.3333, 0.5, 0.4403], ["Ga", 0.5, 0.8333, 0.4403], ["Ga", 0.5, 0.3333, 0.4403], ["Ga", 0.6667, 0.6667, 0.4403], ["Ga", 0.8333, 1.0, 0.4403], ["Ga", 0.6667, 0.1667, 0.4403], ["Ga", 0.8333, 0.5, 0.4403], ["Ga", 0.0, 0.8333, 0.4403], ["Ga", 1.0, 0.3333, 0.4403], ["N", 0.0, 0.5, 0.4264], ["N", 0.1667, 0.8333, 0.4264], ["N", 0.0, 0.0, 0.4264], ["N", 0.1667, 0.3333, 0.4264], ["N", 0.3333, 0.6667, 0.4264], ["N", 0.3333, 0.1667, 0.4264], ["N", 0.5, 0.5, 0.4264], ["N", 0.6667, 0.8333, 0.4264], ["N", 0.5, 0.0, 0.4264], ["N", 0.6667, 0.3333, 0.4264], ["N", 0.8333, 0.6667, 0.4264], ["N", 0.8333, 0.1667, 0.4264], ["Ga", 0.0, 0.5, 0.3839], ["Ga", 0.1667, 0.8333, 0.3839], ["Ga", 0.0, 0.0, 0.3839], ["Ga", 0.1667, 0.3333, 0.3839], ["Ga", 0.3333, 0.6667, 0.3839], ["Ga", 0.3333, 0.1667, 0.3839], ["Ga", 0.5, 0.5, 0.3839], ["Ga", 0.6667, 0.8333, 0.3839], ["Ga", 0.5, 0.0, 0.3839], ["Ga", 0.6667, 0.3333, 0.3839], ["Ga", 0.8333, 0.6667, 0.3839], ["Ga", 0.8333, 0.1667, 0.3839], ["N", 0.1667, 0.6667, 0.37], ["N", 0.3333, 1.0, 0.37], ["N", 0.1667, 0.1667, 0.37], ["N", 0.3333, 0.5, 0.37], ["N", 0.5, 0.8333, 0.37], ["N", 0.5, 0.3333, 0.37], ["N", 0.6667, 0.6667, 0.37], ["N", 0.8333, 1.0, 0.37], ["N", 0.6667, 0.1667, 0.37], ["N", 0.8333, 0.5, 0.37], ["N", 0.0, 0.8333, 0.37], ["N", 1.0, 0.3333, 0.37], ["H", 0.3333, 1.0, 0.3478], ["H", 0.1667, 0.1667, 0.3478], ["H", 0.3333, 0.5, 0.3478], ["H", 0.5, 0.8333, 0.3478], ["H", 0.6667, 0.6667, 0.3478], ["H", 0.6667, 0.1667, 0.3478], ["H", 0.8333, 0.5, 0.3478], ["H", 0.0, 0.8333, 0.3478], ["H", 1.0, 0.3333, 0.3478], ["Ga", 0.998, 0.5001, 0.9999], ["Ga", 0.1708, 0.8378, 0.9995], ["Ga", 0.9933, 0.9929, 0.9983], ["Ga", 0.1678, 0.3324, 0.9984], ["Ga", 0.3355, 0.6675, 0.002], ["Ga", 0.3245, 0.159, 0.0035], ["Ga", 0.5057, 0.5051, 0.9991], ["Ga", 0.6613, 0.8319, 0.0019], ["Ga", 0.5032, 0.0011, 0.0021], ["Ga", 0.6684, 0.3312, 0.9989], ["Ga", 0.8399, 0.6662, 0.0038], ["Ga", 0.8288, 0.1634, 0.0002], ["N", 0.1661, 0.6669, 0.0128], ["N", 0.3366, 0.9991, 0.0154], ["N", 0.1582, 0.1628, 0.0139], ["N", 0.335, 0.4985, 0.0136], ["N", 0.4982, 0.8332, 0.0159], ["N", 0.4977, 0.3312, 0.0123], ["N", 0.6716, 0.6692, 0.0143], ["N", 0.83, 0.998, 0.0137], ["N", 0.6678, 0.1686, 0.015], ["N", 0.8315, 0.495, 0.015], ["N", 0.0054, 0.8363, 0.0147], ["N", 0.9988, 0.3324, 0.0121], ["Ga", 0.1664, 0.667, 0.056], ["Ga", 0.3338, 0.9993, 0.0572], ["Ga", 0.1645, 0.1662, 0.0563], ["Ga", 0.3335, 0.4991, 0.0561], ["Ga", 0.4999, 0.8335, 0.0575], ["Ga", 0.5006, 0.3336, 0.0558], ["Ga", 0.6668, 0.6668, 0.0568], ["Ga", 0.8335, 1.0, 0.0563], ["Ga", 0.6672, 0.1675, 0.0568], ["Ga", 0.8329, 0.4983, 0.057], ["Ga", 0.0018, 0.8351, 0.0567], ["Ga", 0.0, 0.3332, 0.0556], ["N", 0.0, 0.5, 0.0703], ["N", 0.1667, 0.8333, 0.0703], ["N", 0.0, 0.0, 0.0703], ["N", 0.1667, 0.3333, 0.0703], ["N", 0.3333, 0.6667, 0.0703], ["N", 0.3333, 0.1667, 0.0703], ["N", 0.5, 0.5, 0.0703], ["N", 0.6667, 0.8333, 0.0703], ["N", 0.5, 0.0, 0.0703], ["N", 0.6667, 0.3333, 0.0703], ["N", 0.8333, 0.6667, 0.0703], ["N", 0.8333, 0.1667, 0.0703], ["Ga", 0.0, 0.5, 0.1129], ["Ga", 0.1667, 0.8333, 0.1129], ["Ga", 0.0, 0.0, 0.1129], ["Ga", 0.1667, 0.3333, 0.1129], ["Ga", 0.3333, 0.6667, 0.1129], ["Ga", 0.3333, 0.1667, 0.1129], ["Ga", 0.5, 0.5, 0.1129], ["Ga", 0.6667, 0.8333, 0.1129], ["Ga", 0.5, 0.0, 0.1129], ["Ga", 0.6667, 0.3333, 0.1129], ["Ga", 0.8333, 0.6667, 0.1129], ["Ga", 0.8333, 0.1667, 0.1129], ["N", 0.1667, 0.6667, 0.1268], ["N", 0.3333, 1.0, 0.1268], ["N", 0.1667, 0.1667, 0.1268], ["N", 0.3333, 0.5, 0.1268], ["N", 0.5, 0.8333, 0.1268], ["N", 0.5, 0.3333, 0.1268], ["N", 0.6667, 0.6667, 0.1268], ["N", 0.8333, 1.0, 0.1268], ["N", 0.6667, 0.1667, 0.1268], ["N", 0.8333, 0.5, 0.1268], ["N", 0.0, 0.8333, 0.1268], ["N", 1.0, 0.3333, 0.1268], ["Ga", 0.1667, 0.6667, 0.1693], ["Ga", 0.3333, 1.0, 0.1693], ["Ga", 0.1667, 0.1667, 0.1693], ["Ga", 0.3333, 0.5, 0.1693], ["Ga", 0.5, 0.8333, 0.1693], ["Ga", 0.5, 0.3333, 0.1693], ["Ga", 0.6667, 0.6667, 0.1693], ["Ga", 0.8333, 1.0, 0.1693], ["Ga", 0.6667, 0.1667, 0.1693], ["Ga", 0.8333, 0.5, 0.1693], ["Ga", 0.0, 0.8333, 0.1693], ["Ga", 1.0, 0.3333, 0.1693], ["N", 0.0, 0.5, 0.1832], ["N", 0.1667, 0.8333, 0.1832], ["N", 0.0, 0.0, 0.1832], ["N", 0.1667, 0.3333, 0.1832], ["N", 0.3333, 0.6667, 0.1832], ["N", 0.3333, 0.1667, 0.1832], ["N", 0.5, 0.5, 0.1832], ["N", 0.6667, 0.8333, 0.1832], ["N", 0.5, 0.0, 0.1832], ["N", 0.6667, 0.3333, 0.1832], ["N", 0.8333, 0.6667, 0.1832], ["N", 0.8333, 0.1667, 0.1832], ["Ga", 0.0, 0.5, 0.2257], ["Ga", 0.1667, 0.8333, 0.2257], ["Ga", 0.0, 0.0, 0.2257], ["Ga", 0.1667, 0.3333, 0.2257], ["Ga", 0.3333, 0.6667, 0.2257], ["Ga", 0.3333, 0.1667, 0.2257], ["Ga", 0.5, 0.5, 0.2257], ["Ga", 0.6667, 0.8333, 0.2257], ["Ga", 0.5, 0.0, 0.2257], ["Ga", 0.6667, 0.3333, 0.2257], ["Ga", 0.8333, 0.6667, 0.2257], ["Ga", 0.8333, 0.1667, 0.2257], ["N", 0.1667, 0.6667, 0.2396], ["N", 0.3333, 1.0, 0.2396], ["N", 0.1667, 0.1667, 0.2396], ["N", 0.3333, 0.5, 0.2396], ["N", 0.5, 0.8333, 0.2396], ["N", 0.5, 0.3333, 0.2396], ["N", 0.6667, 0.6667, 0.2396], ["N", 0.8333, 1.0, 0.2396], ["N", 0.6667, 0.1667, 0.2396], ["N", 0.8333, 0.5, 0.2396], ["N", 0.0, 0.8333, 0.2396], ["N", 1.0, 0.3333, 0.2396], ["H", 0.3333, 1.0, 0.2618], ["H", 0.1667, 0.1667, 0.2618], ["H", 0.3333, 0.5, 0.2618], ["H", 0.5, 0.8333, 0.2618], ["H", 0.6667, 0.6667, 0.2618], ["H", 0.6667, 0.1667, 0.2618], ["H", 0.8333, 0.5, 0.2618], ["H", 0.0, 0.8333, 0.2618], ["H", 1.0, 0.3333, 0.2618], ["O", 0.5127, 0.3315, 0.8859], ["La", 0.5296, 0.5877, 0.8604], ["La", 0.8233, 0.3257, 0.9175], ["O", 0.6951, 0.886, 0.7305], ["La", 0.9631, 0.321, 0.8437], ["O", 0.7744, 0.1219, 0.8722], ["O", 0.3632, 0.6748, 0.962], ["B", 0.8147, 0.6878, 0.8193], ["O", 0.6788, 0.8401, 0.6504], ["O", 0.7859, 0.6254, 0.6482], ["O", 0.0083, 0.8455, 0.7036], ["O", 0.8603, 0.1632, 0.7077], ["B", 0.1927, 0.0176, 0.8691], ["O", 0.169, 0.3325, 0.9586], ["La", 0.1274, 0.8431, 0.7926], ["O", 0.795, 0.4319, 0.7109], ["O", 0.4874, 0.6899, 0.9193], ["B", 0.2755, 0.0057, 0.9481], ["La", 0.3877, 0.8881, 0.8942], ["O", 0.0038, 0.3885, 0.7553], ["O", 0.6728, 0.3256, 0.9586], ["O", 0.6181, 0.8066, 0.9617], ["La", 0.3154, 0.906, 0.686], ["La", 0.2256, 0.5097, 0.9225], ["O", 0.704, 0.714, 0.8218], ["O", 0.1966, 0.9163, 0.7385], ["La", 0.7239, 0.7261, 0.7636], ["B", 0.312, 0.3757, 0.7458], ["O", 0.9932, 0.4695, 0.6504], ["O", 0.1659, 0.6504, 0.7034], ["O", 0.3726, 0.0113, 0.7957], ["B", 0.49, 0.7228, 0.948], ["O", 0.6871, 0.976, 0.8279], ["O", 0.2976, 0.3077, 0.8999], ["O", 0.0742, 0.0083, 0.8805], ["O", 0.9376, 0.7712, 0.8342], ["La", 0.0612, 0.3433, 0.6814], ["O", 0.2439, 0.4464, 0.8414], ["O", 0.1324, 0.0607, 0.7939], ["O", 0.6442, 0.5075, 0.6905], ["O", 0.157, 0.8023, 0.6495], ["B", 0.2459, 0.5735, 0.8434], ["O", 0.0195, 0.3226, 0.904], ["O", 0.649, 0.0526, 0.9182], ["O", 0.8249, 0.9834, 0.9067], ["O", 0.5322, 0.0374, 0.8525], ["O", 0.3317, 0.0385, 0.921], ["B", 0.6585, 0.5012, 0.6576], ["B", 0.7225, 0.0127, 0.8962], ["O", 0.2708, 0.1236, 0.6499], ["B", 0.1375, 0.0874, 0.6606], ["O", 0.9612, 0.7597, 0.7522], ["B", 0.7021, 0.4796, 0.7143], ["La", 0.8376, 0.9506, 0.6818], ["La", 0.763, 0.7546, 0.9315], ["O", 0.3743, 0.6931, 0.8469], ["O", 0.6749, 0.2007, 0.7569], ["La", 0.4548, 0.8644, 0.8064], ["La", 0.8498, 0.9222, 0.8539], ["O", 0.2088, 0.8768, 0.9602], ["B", 0.0066, 0.0547, 0.7975], ["B", 0.0562, 0.8446, 0.7307], ["O", 0.1252, 0.1419, 0.6862], ["La", 0.0055, 0.6625, 0.8746], ["O", 0.8787, 0.6651, 0.9647], ["B", 0.6567, 0.0587, 0.9489], ["B", 0.6457, 0.0104, 0.8541], ["O", 0.2088, 0.9058, 0.8637], ["La", 0.3809, 0.3175, 0.6848], ["La", 0.6808, 0.1956, 0.6799], ["O", 0.7906, 0.1365, 0.9599], ["O", 0.6164, 0.8991, 0.8776], ["La", 0.9715, 0.6333, 0.6783], ["O", 0.5272, 0.4871, 0.648], ["O", 0.2166, 0.3594, 0.6488], ["O", 0.8297, 0.4103, 0.8701], ["O", 0.303, 0.4409, 0.7708], ["O", 0.8091, 0.598, 0.799], ["O", 0.9852, 0.5169, 0.9589], ["La", 0.6193, 0.2839, 0.8409], ["O", 0.5028, 0.4095, 0.8293], ["O", 0.2301, 0.712, 0.7872], ["La", 0.846, 0.145, 0.7557], ["O", 0.5325, 0.0056, 0.9625], ["O", 0.3537, 0.2791, 0.7485], ["O", 0.46, 0.1546, 0.7003], ["O", 0.018, 0.9947, 0.6462], ["La", 0.4374, 0.1188, 0.7501], ["La", 0.2338, 0.5954, 0.7464], ["O", 0.5398, 0.5223, 0.9597], ["O", 0.1903, 0.6795, 0.9025], ["O", 0.8523, 0.1627, 0.6516], ["O", 0.3073, 0.1551, 0.862], ["O", 0.0072, 0.1504, 0.8175], ["O", 0.5107, 0.7622, 0.763], ["O", 0.8845, 0.5762, 0.9199], ["O", 0.9547, 0.9611, 0.9592], ["O", 0.888, 0.9616, 0.7831], ["O", 0.6701, 0.5063, 0.7415], ["B", 0.9208, 0.5892, 0.9485], ["O", 0.8045, 0.3189, 0.8119], ["La", 0.4803, 0.3185, 0.9383], ["La", 0.287, 0.2971, 0.8088], ["La", 0.8337, 0.4416, 0.7666], ["O", 0.7417, 0.7056, 0.8822], ["O", 0.6623, 0.3684, 0.6506], ["O", 0.5014, 0.0081, 0.6526], ["La", 0.0587, 0.1382, 0.925], ["B", 0.5593, 0.8511, 0.7385], ["O", 0.2913, 0.1254, 0.9634], ["B", 0.369, 0.2656, 0.8821], ["O", 0.2788, 0.413, 0.7194], ["O", 0.48, 0.9001, 0.7264], ["O", 0.12, 0.5699, 0.8446]]}, "structure_after_r2scan": {"lattice_angstrom": [[9.567, 5.524, 0.0], [-9.567, 5.524, 0.0], [0.0, 0.0, 46.028]], "sites_fractional": [["Ga", 0.9962, 0.4966, 0.6113], ["Ga", 0.1672, 0.834, 0.6101], ["Ga", 0.9997, 0.9989, 0.6069], ["Ga", 0.1709, 0.3375, 0.6107], ["Ga", 0.3345, 0.6682, 0.6024], ["Ga", 0.3263, 0.1624, 0.609], ["Ga", 0.5023, 0.5011, 0.6082], ["Ga", 0.6711, 0.8355, 0.6125], ["Ga", 0.505, 0.0061, 0.6124], ["Ga", 0.665, 0.3368, 0.6101], ["Ga", 0.8269, 0.6629, 0.6088], ["Ga", 0.8373, 0.1689, 0.6125], ["N", 0.1647, 0.6649, 0.5959], ["N", 0.335, 0.9997, 0.5963], ["N", 0.1655, 0.1695, 0.5947], ["N", 0.337, 0.5025, 0.5948], ["N", 0.5029, 0.8376, 0.597], ["N", 0.495, 0.3286, 0.5954], ["N", 0.6659, 0.6699, 0.5949], ["N", 0.8338, 0.0025, 0.5958], ["N", 0.6703, 0.1712, 0.5972], ["N", 0.833, 0.4993, 0.5953], ["N", 0.9979, 0.8288, 0.5957], ["N", 0.0031, 0.335, 0.5965], ["Ga", 0.1641, 0.6659, 0.5529], ["Ga", 0.3343, 0.0002, 0.5538], ["Ga", 0.1668, 0.1677, 0.5529], ["Ga", 0.3336, 0.4984, 0.5523], ["Ga", 0.5031, 0.8364, 0.5535], ["Ga", 0.4996, 0.332, 0.5533], ["Ga", 0.667, 0.6681, 0.5532], ["Ga", 0.833, 0.001, 0.5537], ["Ga", 0.6679, 0.1678, 0.5544], ["Ga", 0.8333, 0.4996, 0.5534], ["Ga", 0.9993, 0.8321, 0.5532], ["Ga", 0.9999, 0.333, 0.5542], ["N", 0.0, 0.5, 0.5392], ["N", 0.1667, 0.8333, 0.5392], ["N", 0.0, 0.0, 0.5392], ["N", 0.1667, 0.3333, 0.5392], ["N", 0.3333, 0.6667, 0.5392], ["N", 0.3333, 0.1667, 0.5392], ["N", 0.5, 0.5, 0.5392], ["N", 0.6667, 0.8333, 0.5392], ["N", 0.5, 0.0, 0.5392], ["N", 0.6667, 0.3333, 0.5392], ["N", 0.8333, 0.6667, 0.5392], ["N", 0.8333, 0.1667, 0.5392], ["Ga", 0.0, 0.5, 0.4967], ["Ga", 0.1667, 0.8333, 0.4967], ["Ga", 0.0, 0.0, 0.4967], ["Ga", 0.1667, 0.3333, 0.4967], ["Ga", 0.3333, 0.6667, 0.4967], ["Ga", 0.3333, 0.1667, 0.4967], ["Ga", 0.5, 0.5, 0.4967], ["Ga", 0.6667, 0.8333, 0.4967], ["Ga", 0.5, 0.0, 0.4967], ["Ga", 0.6667, 0.3333, 0.4967], ["Ga", 0.8333, 0.6667, 0.4967], ["Ga", 0.8333, 0.1667, 0.4967], ["N", 0.1667, 0.6667, 0.4828], ["N", 0.3333, 1.0, 0.4828], ["N", 0.1667, 0.1667, 0.4828], ["N", 0.3333, 0.5, 0.4828], ["N", 0.5, 0.8333, 0.4828], ["N", 0.5, 0.3333, 0.4828], ["N", 0.6667, 0.6667, 0.4828], ["N", 0.8333, 1.0, 0.4828], ["N", 0.6667, 0.1667, 0.4828], ["N", 0.8333, 0.5, 0.4828], ["N", 0.0, 0.8333, 0.4828], ["N", 1.0, 0.3333, 0.4828], ["Ga", 0.1667, 0.6667, 0.4403], ["Ga", 0.3333, 1.0, 0.4403], ["Ga", 0.1667, 0.1667, 0.4403], ["Ga", 0.3333, 0.5, 0.4403], ["Ga", 0.5, 0.8333, 0.4403], ["Ga", 0.5, 0.3333, 0.4403], ["Ga", 0.6667, 0.6667, 0.4403], ["Ga", 0.8333, 1.0, 0.4403], ["Ga", 0.6667, 0.1667, 0.4403], ["Ga", 0.8333, 0.5, 0.4403], ["Ga", 0.0, 0.8333, 0.4403], ["Ga", 1.0, 0.3333, 0.4403], ["N", 0.0, 0.5, 0.4264], ["N", 0.1667, 0.8333, 0.4264], ["N", 0.0, 0.0, 0.4264], ["N", 0.1667, 0.3333, 0.4264], ["N", 0.3333, 0.6667, 0.4264], ["N", 0.3333, 0.1667, 0.4264], ["N", 0.5, 0.5, 0.4264], ["N", 0.6667, 0.8333, 0.4264], ["N", 0.5, 0.0, 0.4264], ["N", 0.6667, 0.3333, 0.4264], ["N", 0.8333, 0.6667, 0.4264], ["N", 0.8333, 0.1667, 0.4264], ["Ga", 0.0, 0.5, 0.3839], ["Ga", 0.1667, 0.8333, 0.3839], ["Ga", 0.0, 0.0, 0.3839], ["Ga", 0.1667, 0.3333, 0.3839], ["Ga", 0.3333, 0.6667, 0.3839], ["Ga", 0.3333, 0.1667, 0.3839], ["Ga", 0.5, 0.5, 0.3839], ["Ga", 0.6667, 0.8333, 0.3839], ["Ga", 0.5, 0.0, 0.3839], ["Ga", 0.6667, 0.3333, 0.3839], ["Ga", 0.8333, 0.6667, 0.3839], ["Ga", 0.8333, 0.1667, 0.3839], ["N", 0.1667, 0.6667, 0.37], ["N", 0.3333, 1.0, 0.37], ["N", 0.1667, 0.1667, 0.37], ["N", 0.3333, 0.5, 0.37], ["N", 0.5, 0.8333, 0.37], ["N", 0.5, 0.3333, 0.37], ["N", 0.6667, 0.6667, 0.37], ["N", 0.8333, 1.0, 0.37], ["N", 0.6667, 0.1667, 0.37], ["N", 0.8333, 0.5, 0.37], ["N", 0.0, 0.8333, 0.37], ["N", 1.0, 0.3333, 0.37], ["H", 0.3333, 1.0, 0.3478], ["H", 0.1667, 0.1667, 0.3478], ["H", 0.3333, 0.5, 0.3478], ["H", 0.5, 0.8333, 0.3478], ["H", 0.6667, 0.6667, 0.3478], ["H", 0.6667, 0.1667, 0.3478], ["H", 0.8333, 0.5, 0.3478], ["H", 0.0, 0.8333, 0.3478], ["H", 1.0, 0.3333, 0.3478], ["Ga", 0.9978, 0.5001, 0.9999], ["Ga", 0.1706, 0.837, 0.9993], ["Ga", 0.9947, 0.9941, 0.9973], ["Ga", 0.17, 0.3327, 0.9978], ["Ga", 0.3371, 0.6687, 0.0023], ["Ga", 0.3245, 0.1573, 0.0029], ["Ga", 0.5069, 0.5067, 0.9987], ["Ga", 0.6613, 0.8323, 0.0009], ["Ga", 0.5032, 0.0018, 0.0017], ["Ga", 0.6674, 0.3311, 0.9975], ["Ga", 0.8399, 0.6661, 0.0032], ["Ga", 0.828, 0.1634, 0.9992], ["N", 0.1666, 0.6667, 0.013], ["N", 0.3363, 0.9981, 0.0154], ["N", 0.1593, 0.1629, 0.0136], ["N", 0.3361, 0.4994, 0.0136], ["N", 0.5001, 0.8347, 0.0157], ["N", 0.4974, 0.3312, 0.0119], ["N", 0.6726, 0.6707, 0.014], ["N", 0.8303, 0.9984, 0.013], ["N", 0.6682, 0.1699, 0.0146], ["N", 0.8309, 0.4947, 0.0146], ["N", 0.0052, 0.8364, 0.0144], ["N", 0.9996, 0.3322, 0.0116], ["Ga", 0.1664, 0.6671, 0.0561], ["Ga", 0.3338, 0.9992, 0.0571], ["Ga", 0.1644, 0.1661, 0.056], ["Ga", 0.3336, 0.4989, 0.056], ["Ga", 0.5004, 0.8339, 0.0574], ["Ga", 0.5005, 0.3335, 0.0554], ["Ga", 0.6671, 0.6673, 0.0565], ["Ga", 0.8334, 1.0, 0.0558], ["Ga", 0.6673, 0.1678, 0.0564], ["Ga", 0.8325, 0.4982, 0.0567], ["Ga", 0.0016, 0.8352, 0.0564], ["Ga", 1.0, 0.3329, 0.0553], ["N", 0.0, 0.5, 0.0703], ["N", 0.1667, 0.8333, 0.0703], ["N", 0.0, 0.0, 0.0703], ["N", 0.1667, 0.3333, 0.0703], ["N", 0.3333, 0.6667, 0.0703], ["N", 0.3333, 0.1667, 0.0703], ["N", 0.5, 0.5, 0.0703], ["N", 0.6667, 0.8333, 0.0703], ["N", 0.5, 0.0, 0.0703], ["N", 0.6667, 0.3333, 0.0703], ["N", 0.8333, 0.6667, 0.0703], ["N", 0.8333, 0.1667, 0.0703], ["Ga", 0.0, 0.5, 0.1129], ["Ga", 0.1667, 0.8333, 0.1129], ["Ga", 0.0, 0.0, 0.1129], ["Ga", 0.1667, 0.3333, 0.1129], ["Ga", 0.3333, 0.6667, 0.1129], ["Ga", 0.3333, 0.1667, 0.1129], ["Ga", 0.5, 0.5, 0.1129], ["Ga", 0.6667, 0.8333, 0.1129], ["Ga", 0.5, 0.0, 0.1129], ["Ga", 0.6667, 0.3333, 0.1129], ["Ga", 0.8333, 0.6667, 0.1129], ["Ga", 0.8333, 0.1667, 0.1129], ["N", 0.1667, 0.6667, 0.1268], ["N", 0.3333, 1.0, 0.1268], ["N", 0.1667, 0.1667, 0.1268], ["N", 0.3333, 0.5, 0.1268], ["N", 0.5, 0.8333, 0.1268], ["N", 0.5, 0.3333, 0.1268], ["N", 0.6667, 0.6667, 0.1268], ["N", 0.8333, 1.0, 0.1268], ["N", 0.6667, 0.1667, 0.1268], ["N", 0.8333, 0.5, 0.1268], ["N", 0.0, 0.8333, 0.1268], ["N", 1.0, 0.3333, 0.1268], ["Ga", 0.1667, 0.6667, 0.1693], ["Ga", 0.3333, 1.0, 0.1693], ["Ga", 0.1667, 0.1667, 0.1693], ["Ga", 0.3333, 0.5, 0.1693], ["Ga", 0.5, 0.8333, 0.1693], ["Ga", 0.5, 0.3333, 0.1693], ["Ga", 0.6667, 0.6667, 0.1693], ["Ga", 0.8333, 1.0, 0.1693], ["Ga", 0.6667, 0.1667, 0.1693], ["Ga", 0.8333, 0.5, 0.1693], ["Ga", 0.0, 0.8333, 0.1693], ["Ga", 1.0, 0.3333, 0.1693], ["N", 0.0, 0.5, 0.1832], ["N", 0.1667, 0.8333, 0.1832], ["N", 0.0, 0.0, 0.1832], ["N", 0.1667, 0.3333, 0.1832], ["N", 0.3333, 0.6667, 0.1832], ["N", 0.3333, 0.1667, 0.1832], ["N", 0.5, 0.5, 0.1832], ["N", 0.6667, 0.8333, 0.1832], ["N", 0.5, 0.0, 0.1832], ["N", 0.6667, 0.3333, 0.1832], ["N", 0.8333, 0.6667, 0.1832], ["N", 0.8333, 0.1667, 0.1832], ["Ga", 0.0, 0.5, 0.2257], ["Ga", 0.1667, 0.8333, 0.2257], ["Ga", 0.0, 0.0, 0.2257], ["Ga", 0.1667, 0.3333, 0.2257], ["Ga", 0.3333, 0.6667, 0.2257], ["Ga", 0.3333, 0.1667, 0.2257], ["Ga", 0.5, 0.5, 0.2257], ["Ga", 0.6667, 0.8333, 0.2257], ["Ga", 0.5, 0.0, 0.2257], ["Ga", 0.6667, 0.3333, 0.2257], ["Ga", 0.8333, 0.6667, 0.2257], ["Ga", 0.8333, 0.1667, 0.2257], ["N", 0.1667, 0.6667, 0.2396], ["N", 0.3333, 1.0, 0.2396], ["N", 0.1667, 0.1667, 0.2396], ["N", 0.3333, 0.5, 0.2396], ["N", 0.5, 0.8333, 0.2396], ["N", 0.5, 0.3333, 0.2396], ["N", 0.6667, 0.6667, 0.2396], ["N", 0.8333, 1.0, 0.2396], ["N", 0.6667, 0.1667, 0.2396], ["N", 0.8333, 0.5, 0.2396], ["N", 0.0, 0.8333, 0.2396], ["N", 1.0, 0.3333, 0.2396], ["H", 0.3333, 1.0, 0.2618], ["H", 0.1667, 0.1667, 0.2618], ["H", 0.3333, 0.5, 0.2618], ["H", 0.5, 0.8333, 0.2618], ["H", 0.6667, 0.6667, 0.2618], ["H", 0.6667, 0.1667, 0.2618], ["H", 0.8333, 0.5, 0.2618], ["H", 0.0, 0.8333, 0.2618], ["H", 1.0, 0.3333, 0.2618], ["O", 0.5204, 0.3045, 0.8882], ["La", 0.5155, 0.6181, 0.8634], ["La", 0.8016, 0.3185, 0.914], ["O", 0.7049, 0.9191, 0.7275], ["La", 0.9592, 0.3378, 0.8394], ["O", 0.7858, 0.1363, 0.8746], ["O", 0.365, 0.6791, 0.9624], ["B", 0.7836, 0.6737, 0.8196], ["O", 0.695, 0.8555, 0.651], ["O", 0.7889, 0.6255, 0.6485], ["O", 0.9552, 0.8322, 0.717], ["O", 0.8873, 0.2086, 0.7089], ["B", 0.1954, 0.0302, 0.8655], ["O", 0.1808, 0.3345, 0.9579], ["La", 0.1565, 0.872, 0.8006], ["O", 0.8158, 0.4777, 0.7103], ["O", 0.4771, 0.6903, 0.9181], ["B", 0.2674, 0.9965, 0.9474], ["La", 0.388, 0.9011, 0.8894], ["O", 0.0183, 0.4384, 0.7559], ["O", 0.6685, 0.3276, 0.9572], ["O", 0.6181, 0.8083, 0.9602], ["La", 0.3432, 0.9195, 0.6844], ["La", 0.1996, 0.5281, 0.9259], ["O", 0.6941, 0.7291, 0.8204], ["O", 0.1868, 0.9186, 0.7401], ["La", 0.7528, 0.7722, 0.7596], ["B", 0.3229, 0.4024, 0.7438], ["O", 0.9912, 0.4965, 0.6511], ["O", 0.1726, 0.6566, 0.7013], ["O", 0.4093, 0.058, 0.7971], ["B", 0.4879, 0.7239, 0.9471], ["O", 0.7256, 0.0218, 0.8277], ["O", 0.3146, 0.3161, 0.8978], ["O", 0.0783, 0.0238, 0.877], ["O", 0.92, 0.7618, 0.8299], ["La", 0.0793, 0.394, 0.6834], ["O", 0.2414, 0.4811, 0.8402], ["O", 0.1373, 0.0797, 0.8004], ["O", 0.636, 0.5078, 0.6898], ["O", 0.1704, 0.8262, 0.6496], ["B", 0.2394, 0.6067, 0.841], ["O", 0.0134, 0.331, 0.907], ["O", 0.6421, 0.0419, 0.9178], ["O", 0.8275, 0.9838, 0.9064], ["O", 0.5558, 0.0657, 0.8517], ["O", 0.3099, 0.0241, 0.9193], ["B", 0.6575, 0.5039, 0.6574], ["B", 0.7258, 0.014, 0.8962], ["O", 0.2764, 0.138, 0.6489], ["B", 0.1432, 0.0931, 0.6606], ["O", 0.9743, 0.7542, 0.7638], ["B", 0.7123, 0.5116, 0.7136], ["La", 0.8517, 0.9926, 0.6824], ["La", 0.7691, 0.7603, 0.9314], ["O", 0.3671, 0.7277, 0.8461], ["O", 0.6788, 0.2332, 0.7478], ["La", 0.4883, 0.9034, 0.8057], ["La", 0.8527, 0.9246, 0.8524], ["O", 0.2024, 0.868, 0.96], ["B", 0.0221, 0.0914, 0.7943], ["B", 0.0436, 0.8407, 0.7392], ["O", 0.131, 0.1419, 0.6868], ["La", 0.9917, 0.6686, 0.8727], ["O", 0.8772, 0.6632, 0.964], ["B", 0.6526, 0.0555, 0.9485], ["B", 0.6701, 0.0415, 0.8538], ["O", 0.2006, 0.9132, 0.8576], ["La", 0.3789, 0.3281, 0.6849], ["La", 0.6953, 0.2284, 0.6847], ["O", 0.7869, 0.136, 0.959], ["O", 0.6272, 0.9097, 0.8747], ["La", 0.9858, 0.6739, 0.6793], ["O", 0.5283, 0.4936, 0.647], ["O", 0.2126, 0.3721, 0.6493], ["O", 0.8263, 0.4184, 0.8666], ["O", 0.3189, 0.4667, 0.7692], ["O", 0.7465, 0.5486, 0.8076], ["O", 0.9904, 0.5206, 0.9588], ["La", 0.6179, 0.3102, 0.8372], ["O", 0.4818, 0.4286, 0.8383], ["O", 0.2688, 0.7577, 0.7878], ["La", 0.8615, 0.1934, 0.758], ["O", 0.529, 0.0062, 0.9622], ["O", 0.3626, 0.3033, 0.7441], ["O", 0.4598, 0.1616, 0.699], ["O", 0.0221, 0.9976, 0.6467], ["La", 0.4332, 0.1327, 0.7488], ["La", 0.2478, 0.6287, 0.7473], ["O", 0.545, 0.5297, 0.9595], ["O", 0.1892, 0.6917, 0.8982], ["O", 0.8509, 0.1802, 0.6523], ["O", 0.3161, 0.1616, 0.8599], ["O", 0.0248, 0.2091, 0.8063], ["O", 0.5389, 0.7987, 0.7635], ["O", 0.8883, 0.5749, 0.9192], ["O", 0.9627, 0.9688, 0.958], ["O", 0.9117, 0.001, 0.7778], ["O", 0.6845, 0.5488, 0.74], ["B", 0.9209, 0.5879, 0.948], ["O", 0.8023, 0.3191, 0.8067], ["La", 0.4678, 0.3216, 0.9386], ["La", 0.29, 0.3305, 0.8096], ["La", 0.8383, 0.4796, 0.7666], ["O", 0.7451, 0.7127, 0.8822], ["O", 0.6583, 0.3704, 0.6501], ["O", 0.5181, 0.0231, 0.6521], ["La", 0.0628, 0.1496, 0.9233], ["B", 0.5724, 0.8783, 0.7381], ["O", 0.2929, 0.1188, 0.9631], ["B", 0.3838, 0.2667, 0.8812], ["O", 0.2859, 0.4416, 0.718], ["O", 0.4794, 0.9114, 0.7263], ["O", 0.1116, 0.5992, 0.8389]]}, "definitions": "The barrier for holes is the channel's valence edge less the insulator's, and that for electrons is the insulator's conduction edge less the channel's. By our own rule, the glass's valence edge passes over one filled level for every 20 anions, which in oxides usually puts it 0.2 to 0.7 eV under the highest, and with nitrogen can put it further. Its conduction edge passes over up to as many empty levels that are spread over fewer than ten atoms.", "run_times": ["r²SCAN and HSE06 on the channel's crystal (4 atoms): 11 s on 16 vCPUs (Intel Xeon).", "melt, quench and vibrations of the glass with PET-MAD, 6 runs (100 atoms): 2,052 to 2,520 s each on 4 vCPUs (AMD EPYC).", "r²SCAN relaxation of the glass in the DFT code, 6 runs (100 atoms): 241 to 827 s each on 16 vCPUs (AMD EPYC).", "levels of the glass in the DFT code, once with HSE06 and twice with dielectric-dependent PBE0, 6 runs (100 atoms): 228 to 467 s each on 16 vCPUs (AMD EPYC).", "melt and quench of the insulator on the channel with PET-MAD, 10 runs (282 atoms): 700 to 1,609 s each on 16 vCPUs (AMD EPYC, Intel Xeon).", "r²SCAN relaxation of the stack in the DFT code, 10 runs (372 atoms): 352 to 2,096 s each on 16 vCPUs (AMD EPYC, Intel Xeon)."]}